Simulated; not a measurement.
{"film": "amorphous InGaZnO₄ of low density (5.53 g/cm³)", "defect": "one H in an oxygen vacancy", "method": "Plane-wave PAW DFT in VASP 6.6.1, with the potentials In_d, Ga_d_GW, Zn, O and H, at 450 eV, in a periodic amorphous cell of about 72 metal atoms, made self-consistent at the one k-point (¼, ¼, ¼). Each run begins with a rough one in PBEsol, which in a charged cell gives a BRMIX warning, as it starts from neutral atoms. Every run is a single point at a structure that r²SCAN relaxed in our DFT code, in a cell that a learned potential had quenched. A defect's structure is a minimum from a search about one site. It needn't be the lowest there, nor its charge the stable one. The cell has one defect for about 100 O, and a uniform background cancels any charge. Its O are matched to the perfect film's by the least movement, which also names any vacant site, and a distance from the defect is from the nearest of that site and its H. r²SCAN and LAK are meta-GGAs, and HSE06 is a screened hybrid. A shift is a core electron's binding energy, as XPS sees it, less its element's mean in the perfect cell. An initial-state shift has no hole, and is that of the depth of r²SCAN's 1s level, for the metals too. A shift with the hole comes from the cost in total energy of taking an electron from one atom's O 1s, In 3d, Ga 2p or Zn 2p shell and out of the cell, while the valence electrons relax, without spin, and the atoms and the other core electrons are held. That cost less the 1s level's depth is set against its mean over eight O, or two atoms of that metal, drawn at random from the perfect cell, and the difference is added to the initial-state shift. A defect's cell is aligned with the perfect one on the levels of the half of the atoms that lie furthest from the defect. The atoms described are any hydroxyl's O, the nearest metal to any H on metal and, where electrons are trapped, the nearby metal or pair of metals whose spheres gain most s electrons in r²SCAN. Beside an H, those must also match the metals that hold the electrons in our DFT code. If that leaves no O or no metal, the most changed one is added, which is that within 4 Å whose 1s level the defect moves most, up or down. In, Ga and Zn count as bonded to O within 2.65, 2.35 and 2.5 Å, and to H within 2.45, 2.2 and 2.25, and H to O within 1.3.", "film's_making": "The film is modelled by 8 cubic, periodic and stoichiometric cells of 168 atoms, with no surface and no hydrogen of their own. A learned potential cooled each from a melt, at 10 K/ps from 1,900 to 700 K, in a swollen box that it then released, which left it less dense, with wider voids. r²SCAN relaxed the cells to zero pressure, though a cube keeps a shear stress of about 1 GPa, and aged them: it put a vacancy (neutral, and +2) or a proton at each O, or a hydride beside each metal atom, relaxed, undid that and relaxed again, and kept any form that was over 0.04 eV lower with no O–O or metal–metal bond. A wider search can still find lower ones. A sputtered or ALD film isn't made so, and its structure may differ.", "known_errors": "An initial-state shift can have the wrong sign beside a defect: in our first 450 or so defects, r²SCAN's hole added 0.4 to 1.0 eV at a hydroxyl, and took 0.3 to 1.0 eV from a metal with trapped electrons, 0.2 ± 0.1 from a hydride's metal and 0.1 ± 0.2 from an O beside a vacancy. Beside a charged defect that was alone, with no free carriers, the shifts would be roughly 0.2 eV higher for each positive charge and lower for each negative one, which can be 100% of them, and that isn't added. The few drawn atoms leave the zero of the shifts with a hole unsure by about 0.04 eV, or 8% of a shift of 0.5 eV. In five defects' cells, a cutoff of 600 eV or four k-points moved r²SCAN's shifts by at most 0.01 eV, or 2% of their mean size. Between gases, such shifts were within about 5% of those of PySCF with all electrons, though each metal had only two or three gases. No larger cell was tried, and no second code has repeated a film.", "lab_check": "Against hydroxyls' measured O 1s shifts in eight crystalline hydroxides and oxyhydroxides, r²SCAN's were 14% (0.16 eV) off on average, mostly too small, which passes our bar of 25%. LAK's and HSE06's were 12% off. In amorphous InGaZnO₄, ZnGa₂O₄ and ZnAl₂O₄, seven separations of O 1s from a metal's line, less the same in that metal's own oxide, were 92% (0.23 eV) off in r²SCAN, which misses that bar, though the sources themselves scatter by 0.1 to 0.3 eV. The shifts of metal–metal bonds in GaSe and InSe had the right sign and were 33% too small, but are too few for a test. No shift at a vacancy or a hydride was checked.", "series": "XPS shifts: single H atoms in oxygen vacancies in amorphous InGaZnO₄ of low density (5.53 g/cm³)", "cell": {"name": "cell 5, site 99", "atoms_with_no_defect": "In24 Ga24 Zn24 O96", "side_Å": 13.09, "film's_density_g/cm³": 5.53}, "charge": "+1", "hydrogen_is": "H on metal", "metals_about_the_vacant_site_in_the_perfect_film": "In2Ga", "atoms_within_4_Å_of_the_defect_or_described_below,_by_their_numbers_in_this_cell,_xyz_in_Å": "the vacant site: -0.32 -0.30 0.22; H 167: 0.00 0.00 0.00; Ga 27: 0.81 1.31 0.64; In 20: 0.75 -1.22 -1.28; O 166: 0.30 -2.83 0.62; O 145: -2.88 0.36 0.04; O 93: -0.69 2.22 1.27; In 12: -2.66 -1.55 0.88; O 134: 1.47 2.31 -0.72; O 161: 2.51 -1.40 0.04; O 74: 2.13 0.89 1.81; O 147: -2.18 -0.13 2.51; Ga 29: -2.38 1.41 1.48; O 116: -2.03 -2.50 -0.99; Zn 61: 2.30 -1.03 2.00; O 85: -0.35 -1.03 -3.04; O 124: 2.33 -0.37 -2.51; Ga 45: -0.15 -3.03 2.37; Zn 55: 0.06 3.20 -1.60; O 159: -1.98 -2.90 2.35; O 130: 1.00 -3.25 -1.92; O 92: 1.15 -2.16 3.29; Ga 28: 3.62 -0.61 -1.25", "atoms": [{"line": "O 1s of atom 147", "is": "the most changed O within 4 Å", "neighbours_(and_how_many_O_each_metal_has)": "Ga at 1.85 Å (4 O), Ga at 1.86 Å (4 O), In at 2.21 Å (5 O)", "from_the_defect_Å": 2.96, "in_the_perfect_film": "Ga at 1.83 Å (4 O), Ga at 1.86 Å (4 O), In at 2.25 Å (6 O)", "moved_from_there_Å": 0.11, "initial-state_shift_in_r²SCAN_eV": 0.2, "of_which_the_change_from_the_perfect_film_eV": 0.46, "shift_with_the_hole_eV": {"r²SCAN": 0.24, "LAK": 0.25, "HSE06": 0.27}}, {"line": "Ga 2p of atom 27", "is": "the nearest metal to an H on metal", "neighbours": "O at 1.81, 1.81 and 1.87 Å; H at 1.66 Å; nearest metal Zn at 3.03 Å", "from_the_defect_Å": 1.66, "in_the_perfect_film": "O at 1.84, 1.84, 1.86 and 1.87 Å; nearest metal Zn at 3.03 Å", "moved_from_there_Å": 0.24, "initial-state_shift_in_r²SCAN_eV": 0.37, "of_which_the_change_from_the_perfect_film_eV": 0.67, "shift_with_the_hole_eV": {"r²SCAN": 0.15, "LAK": 0.15, "HSE06": 0.15}}], "other_atoms_within_4_Å": {"columns": "the atom (and its neighbours), its distance from the defect in Å, its initial-state shift in r²SCAN, and the change in that from the perfect film, in eV", "rows": ["In 20 (5 O and 1 H, was 5 O) 1.92 0.20 0.50", "O 166 (In2GaZn, was InGaZn) 2.64 -0.25 0.41", "O 145 (InGa2) 2.64 0.10 0.44", "O 93 (InGa2) 2.65 0.68 0.34", "In 12 (5 O, was 6 O) 2.73 0.23 0.33", "O 134 (GaZn2) 2.83 0.01 0.12", "O 161 (InGaZn2) 2.87 -0.19 0.12", "O 74 (GaZn2) 2.93 0.08 0.20", "Ga 29 (4 O) 2.96 0.12 0.25", "O 116 (In4) 3.03 -0.10 0.12", "Zn 61 (4 O) 3.22 0.11 0.09", "O 85 (In3) 3.23 -0.69 0.08", "O 124 (In2Ga) 3.45 -0.51 0.00", "Ga 45 (4 O) 3.48 0.05 0.23", "Zn 55 (4 O) 3.58 0.11 -0.01", "O 159 (In2Ga) 3.74 0.08 0.14", "O 130 (In3Zn) 3.87 -0.48 0.02", "O 92 (In2GaZn) 3.88 0.42 -0.01", "Ga 28 (4 O) 3.88 -0.34 0.01"]}, "initial-state_shifts_in_r²SCAN_of_the_cell's_95_O": {"mean_change_from_the_perfect_film_of_the_13_within_4_Å_eV": 0.19, "greatest_eV": {"here": 0.98, "at_the_same_sites_in_the_perfect_film": 0.98}, "number_over_+0.8_eV": {"here": 4, "at_the_same_sites_in_the_perfect_film": 4}}, "rough_addition_to_the_shifts_beside_the_defect_if_it_were_alone,_with_no_background_or_free_carriers,_as_a_point_charge_in_the_film's_calculated_static_permittivity_eV": 0.23, "mean_seconds_for_one_hole_on_16_vCPUs,_with_the_last_two_starting_from_r²SCAN's_orbitals": {"the start in PBEsol": 226, "r²SCAN": 363, "LAK": 428, "HSE06": 2596}, "run_times": ["r²SCAN ground state, with core levels and field gradients, in VASP, 2 runs (168 atoms): 606 to 653 s each on 16 vCPUs (Intel Xeon).", "single points with a core hole in r²SCAN, then LAK, then HSE06, in VASP, 2 runs (168 atoms): 3,401 to 3,826 s each on 16 vCPUs (AMD EPYC, Intel Xeon).", "LAK ground state, with core levels and field gradients, in VASP (168 atoms): 795 s on 16 vCPUs (Intel Xeon).", "HSE06 ground state, with core levels and field gradients, in VASP (168 atoms): 3,723 s on 16 vCPUs (AMD EPYC)."]}